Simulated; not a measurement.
{"formula": "Y6CrSb2", "space_group": "P-62m", "property": "electric field gradients and quadrupole couplings", "method": {"name": "r²SCAN+rVV10", "program": "dft", "known_error": "In our tests on 74 crystals, none a known magnet or with a U, 83 quadrupole couplings lay typically 10% from the measured ones, but small ones can be far off, and in four salts with nearly degenerate d orbitals Fe's Mössbauer splittings were mostly 1.6 to 3 times too large."}, "notes": ["The gradients are for atoms at rest. Vzz is the tensor's principal value of largest size. A coupling is the size of eQVzz/h, for the isotope's tabulated quadrupole moment Q (Stone, IAEA, INDC(NDS)-0833, 2021). A site's number counts its element's sites in the structure's order.", "Spin–orbit coupling is left out, which can move the gradients at and beside Sb. In our tests it moved some heavy elements' by next to nothing, and Bi's in Bi₂Se₃ by over half.", "The gradients are those of the magnetic state, whose order, uneven filling of the orbitals or slight distortion can give a site a gradient or an asymmetry that the structure's symmetry forbids. Where it makes a site's atoms differ, the largest is given. An NQR line leaves out the hyperfine field of that order, which would split it.", "The remaining notes are on the crystal's structure and ground state.", "r²SCAN puts the magnetic metals Cr, Fe and Co too low in energy beside many of their compounds, so one that has been made can seem unstable, most of all where that element is among its competing phases.", "r²SCAN+rVV10 can give a metal moments that are too large, or that the real one lacks, and can choose the wrong order."], "caution": "Some of these results are doubtful; see the notes after them.", "structure": {"cell": {"a": 8.231, "c": 4.307}, "sites": [["Y", "3f", 0.408, 0, 0], ["Y", "3g", 0.7561, 0, 0.5], ["Cr", "1a", 0, 0, 0], ["Sb", "2d", "1/3", "2/3", 0.5]], "relaxed_in": "r²SCAN+rVV10", "starting_structure": "a calculated one from the Alexandria database"}, "values": {"sites": {"Y1": {"Vzz_1e21_V_per_m2": -4.42, "asymmetry": 0.12}, "Y2": {"Vzz_1e21_V_per_m2": 1.25, "asymmetry": 0.86}, "Cr": {"Vzz_1e21_V_per_m2": 3.29, "asymmetry": 0.0, "isotope": "53Cr", "quadrupole_coupling_size_MHz": 11.9, "highest_NQR_line_MHz": 5.97}, "Sb": {"Vzz_1e21_V_per_m2": -0.02}}}, "ground_state": {"method": "r²SCAN+rVV10", "program": "dft", "energy_above_hull_meV_per_atom": 7, "magnetic_order": "ferrimagnetic"}, "notes_on_the_results": {"notes": ["At Sb, a coarser mesh of k-points changes the gradient by 34%.", "By Löwdin's projections, Sb's p orbital along the axis of Vzz holds 1.33 electrons, and the two across it 1.33 each on average. These counts move charge from anions to cations, so they compare only between sites with like neighbours, and to about 0.03 electron. In our tests an imbalance of under 0.2 electron followed the gradient poorly.", "At Y1, Y2 and Cr, a coarser mesh of k-points may change the gradient by up to a quarter, or by 0.04 × 10²¹ V/m² where it is small.", "At Sb the asymmetry comes out as 0.00, with Vzz along c, and 121Sb's coupling and highest NQR line as 0.2 and 0.06 MHz. Only Vzz is given as a value, and it shows only that the gradient is near zero, since in a metal so small a one may be mostly the k-mesh's noise.", "Where the asymmetry is near 1, Vzz's sign and axis say little."]}, "run_times": {"this_property": ["r²SCAN+rVV10 single point with electric field gradients, 2 runs (9 atoms, spin-polarised): 49 s (960 k-points) and 2.5 min (1,900 k-points) on 16 vCPUs.", "r²SCAN+rVV10 single point (9 atoms, 432 k-points, spin-polarised): 58 s on 16 vCPUs (Intel Xeon).", "Together these used 68 vCPU-minutes."]}}